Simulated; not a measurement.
{"formula": "K3Pb2CeSe6", "space_group": "C2/m", "property": "relaxed structure and formation energy", "method": {"name": "r²SCAN+rVV10", "program": "dft", "known_error": "On compounds with a large volume per atom in our tests, it missed measured formation enthalpies by 0.06 eV per atom and volumes by 1.7% on average. Its competing phases and elements may have used any of our builds. Put on one zero, their energies agreed within 0.13 meV per atom in nine of ten, but about one magnetic run in fifty ended in another state."}, "notes": ["A learned potential took the relaxation's first steps, and DFT finished it. No distortion of lower symmetry was looked for, except any that an order of spins or orbitals brings, so the crystal may be unstable against one.", "The values with spin–orbit coupling rest on a further run, with no atom moved. All the others leave it out. In our tests on four compounds of Pb, formation energies lay 0.12 eV per atom below measured enthalpies on average without the coupling, and 0.03 below with it.", "The hull is built from a list of measured and predicted phases of these elements, in the same method. Most of those were relaxed by a learned potential and then loosely by DFT, which in a few left the potential's cell as it was.", "Without spin–orbit coupling, which lowers free atoms of Tl, Pb, Bi and Po, the cohesive energy is too high.", "The states at the Fermi level are averaged over about 0.1 eV.", "A label such as K1 counts that element's sites, in the structure's order.", "The formation energy is relative to bcc K, fcc Pb, fcc Ce and trigonal Se.", "Our list of phases has no other structure of this formula, so none was compared.", "r²SCAN leaves the 4f electron of trivalent Ce at the Fermi level, which can make an insulator a metal. A partly filled 4f shell has several states in r²SCAN, and a calculation can end in one that is up to 0.1 eV per atom above the lowest."], "structure": {"cell": {"a": 7.464, "b": 12.894, "c": 7.964, "beta": 108.1}, "sites": [["K", "2a", 0, 0, 0], ["K", "4g", 0, 0.327, 0], ["Pb", "4h", 0, 0.1656, 0.5], ["Ce", "2d", 0, 0.5, 0.5], ["Se", "4i", 0.2548, 0, 0.7156], ["Se", "8j", 0.2299, 0.3408, 0.7132]], "relaxed_in": "r²SCAN+rVV10", "before_relaxation": {"source": "a calculated one from the Alexandria database", "space_group": "C2/m", "cell": {"a": 7.56, "b": 13.091, "c": 8.102, "beta": 108.12}, "sites": [["K", "2a", 0, 0, 0], ["K", "4g", 0, 0.3274, 0], ["Pb", "4h", 0, 0.1658, 0.5], ["Ce", "2d", 0, 0.5, 0.5], ["Se", "4i", 0.2552, 0, 0.7123], ["Se", "8j", 0.2284, 0.3418, 0.7111]]}}, "values": {"formation_energy_eV_per_atom": -1.259, "energy_above_hull_meV_per_atom": 29, "cohesive_energy_eV_per_atom": 3.72, "band_gap_eV": 0.0, "states_at_fermi_level_per_eV_per_atom": 0.57, "unenhanced_sommerfeld_coefficient_mJ_per_K2_per_mol_of_atoms": 1.33, "density_g_per_cm3": 5.22, "volume_Å3_per_atom": 30.36, "magnetic_order": "none", "formation_energy_with_spin_orbit_eV_per_atom": -1.226, "band_gap_with_spin_orbit_eV": 0.0, "states_at_fermi_level_with_spin_orbit_per_eV_per_atom": 0.57, "dimensions_of_bonding": 3, "is_polar": false, "nearest_neighbours_Å": {"Ce–Se": 2.87, "Pb–Se": 3.01, "K–Se": 3.26}, "neighbours": {"K1": "6 Se (4 at 3.26 and 2 at 3.38 Å) [KSe₆ octahedron, angles 78 to 102°]", "K2": "6 Se (2 at 3.26, 2 at 3.30 and 2 at 3.33 Å) [KSe₆ octahedron, angles 77 to 100°]", "Pb": "6 Se (2 at 3.01 and 4 at 3.02 Å) [PbSe₆ octahedron, angles 83 to 94°]", "Ce": "6 Se at 2.87 Å [CeSe₆ octahedron]", "Se1": "1 Ce at 2.87 Å, 2 Pb at 3.02 Å and 3 K (2 at 3.30 and 1 at 3.38 Å)", "Se2": "1 Ce at 2.87 Å, 2 Pb at 3.01 and 3.02 Å and 3 K (2 at 3.26 and 1 at 3.33 Å)"}, "lowest_mixture_of_other_formulas": [{"formula": "K3PbCe2Se6", "space_group": "C2/m", "share_of_atoms": 0.5, "formation_energy_eV_per_atom": -1.68, "structure_is_from": "Alexandria"}, {"formula": "K2Pb2Se3", "space_group": "Fdd2", "share_of_atoms": 0.219, "formation_energy_eV_per_atom": -0.986, "structure_is_from": "our own calculations"}, {"formula": "K2Se3", "space_group": "Cmc2_1", "share_of_atoms": 0.156, "formation_energy_eV_per_atom": -0.957, "structure_is_from": "the Materials Project"}, {"formula": "PbSe", "space_group": "Fm-3m", "share_of_atoms": 0.125, "formation_energy_eV_per_atom": -0.669, "structure_is_from": "the Materials Project"}], "energy_above_that_mixture_meV_per_atom": 29}, "notes_on_the_results": {"notes": ["Through its 6 Se, Pb shares edges with 3 Pb and 3 Ce. Through its 6 Se, Ce shares edges with 6 Pb. That count leaves out K.", "No lower state came from starting with parallel or opposed spins. The first, coarse run had moments, which died in the relaxation.", "Its Fermi level lies about 0.2 eV below a gap of about 0.7 eV, with 1 hole between them for every 12 atoms."]}, "run_times": {"relaxation_and_ground_state": ["The learned potential PET-MAD, first guess at the structure, which DFT may not use (12 atoms): 10 s on 4 vCPUs (AMD EPYC).", "r²SCAN+rVV10 single point (12 atoms, 3×3×3 k-mesh, spin-polarised): 29 s on 4 vCPUs (Intel Xeon).", "r²SCAN+rVV10 single point, 13 runs: from 7 s (12 atoms, 96 k-points, light settings) to 47 s (24 atoms, 64 k-points, spin-polarised, light settings) on 16 vCPUs (Intel Xeon), summing to 4.6 min.", "r²SCAN+rVV10 relaxation, 2 runs (12 atoms, 96 k-points, spin-polarised, 5 steps): 49 to 52 s each on 16 vCPUs.", "r²SCAN+rVV10 single point with band energies (12 atoms, 135 k-points, bands at 215 k-points): 36 s on 16 vCPUs (Intel Xeon).", "r²SCAN+rVV10 single point with density of states (12 atoms, 63 k-points, 504-point k-mesh for the density of states): 26 s on 16 vCPUs (Intel Xeon).", "r²SCAN+rVV10+SOC single point with density of states (12 atoms, 63 k-points, 504-point k-mesh for the density of states): 93 s on 16 vCPUs (Intel Xeon).", "Together these used 2.4 vCPU-hours."]}}